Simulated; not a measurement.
{"formula": "KB21H18", "space_group": "C2", "property": "second-order optical susceptibility", "method": {"name": "r²SCAN perturbation theory to third order, for the electrons at low frequency with the ions held", "program": "The DFT code, with our own scripts for the figures over directions", "known_error": "In our tests on 17 crystals with gaps over 1.5 eV in r²SCAN, a main entry was typically 15% from the one measured with infrared light and at worst 3 times it, in NaNO₂, and small entries were far rougher."}, "notes": ["The response has local fields but no excitons, and keeps r²SCAN's own gap, which is about 4.7 eV on its k-mesh, though a mesh can miss the band edges.", "d is half of χ⁽²⁾, in Voigt's notation with x along a, y along b and z normal to both. Symmetry, and Kleinman's at low frequency, gives the entries that aren't listed, and all change sign in the inverted crystal.", "A powder's d is Kurtz and Perry's root mean square over orientations, which ignores phase matching. The largest d is a size, without its sign.", "Miller's ratio is the powder's d over the cube of the mean linear susceptibility.", "The groups that contain hydrogen are held in one orientation here. In a real crystal such groups often turn or are disordered, which can average their share of the effect away.", "The remaining notes are on the crystal's structure and ground state.", "The gap in r²SCAN is typically 20 to 30% too narrow, by our tests."], "values": {"powder_d_pm_per_V": 0.14, "largest_d_with_pump_and_harmonic_polarised_alike_pm_per_V": 0.2, "light_polarised_for_that_d": "at θ = 51° from z and φ = 129° from x", "d_pm_per_V": {"d14": 0.16, "d22": -0.05, "d23": -0.04, "d16": 0.04}, "refractive_indices_for_light_polarised": {"at θ = 75° from z and φ = 180° from x": 1.673, "along b": 1.687, "at θ = 15° from z and φ = 0° from x": 1.816}, "miller_ratio_pm_per_V": 0.018}, "structure": {"cell": {"a": 12.555, "b": 7.132, "c": 16.903, "beta": 95.56}, "sites": [["K", "2a", 0, -0.03, 0], ["K", "2b", 0, 0.2034, 0.5], ["B", "4c", 0.0197, 0.7564, 0.7096], ["B", "4c", 0.0359, 0.7834, 0.6093], ["B", "4c", 0.0477, 0.5541, 0.6532], ["B", "4c", 0.0717, 0.6978, 0.8393], ["B", "4c", 0.0984, 0.9474, 0.6796], ["B", "4c", 0.1187, 0.5752, 0.75], ["B", "4c", 0.1231, 0.465, 0.8456], ["B", "4c", 0.1332, 0.6286, 0.5805], ["B", "4c", 0.1513, 0.8218, 0.7663], ["B", "4c", 0.1606, 0.6372, 0.9205], ["B", "4c", 0.1632, 0.0997, 0.1755], ["B", "4c", 0.164, 0.8659, 0.5963], ["B", "4c", 0.1764, 0.8574, 0.8714], ["B", "4c", 0.1863, 0.494, 0.6608], ["B", "4c", 0.2087, 0.3362, 0.1821], ["B", "4c", 0.2104, 0.218, 0.0921], ["B", "4c", 0.2363, 0.4323, 0.791], ["B", "4c", 0.2382, 0.8984, 0.6876], ["B", "4c", 0.2402, 0.1916, 0.3678], ["B", "4c", 0.2425, 0.9818, 0.108], ["B", "4c", 0.2478, 0.1609, 0.2632], ["H", "4c", 0.0192, 0.4369, 0.3597], ["H", "4c", 0.018, 0.7298, 0.15], ["H", "4c", 0.0425, 0.8267, 0.4316], ["H", "4c", 0.0656, 0.7806, 0.2692], ["H", "4c", 0.067, 0.1039, 0.6845], ["H", "4c", 0.0658, 0.3371, 0.8565], ["H", "4c", 0.071, 0.0657, 0.1788], ["H", "4c", 0.1246, 0.629, 0.983], ["H", "4c", 0.1292, 0.5558, 0.5168], ["H", "4c", 0.1576, 0.005, 0.9], ["H", "4c", 0.1495, 0.2735, 0.0388], ["H", "4c", 0.1489, 0.4618, 0.1866], ["H", "4c", 0.1575, 0.1683, 0.3954], ["H", "4c", 0.1835, 0.9703, 0.5445], ["H", "4c", 0.2057, 0.8576, 0.0672], ["H", "4c", 0.1979, 0.5192, 0.3059], ["H", "4c", 0.2153, 0.3404, 0.6489], ["H", "4c", 0.2415, 0.7826, 0.2313]], "relaxed_in": "r²SCAN", "starting_structure": "a measured one from the Crystallography Open Database"}, "ground_state": {"method": "r²SCAN", "program": "dft", "energy_above_hull_meV_per_atom": 0, "magnetic_order": "none"}, "run_times": {"this_property": ["r²SCAN DFPT Raman tensors and χ⁽²⁾ with their ground state (80 atoms, 9 k-points, 18-point k-mesh for the density and further k-points of its own for the field's response): 4.6 min on 16 vCPUs (Intel Xeon)."]}}